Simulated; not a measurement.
{"step": "Al(CH3CH(CH2)CH3)2(Cp)* → Al(CH3CH(CH2)CH3)(Cp)* + CH3CH(CH2)CH3*", "abbreviations": {"CH3CH(CH2)CH3": "isobutyl, C4H9", "Cp": "cyclopentadienyl, C5H5"}, "face": "θ-CuAl₂(101)", "about": "Part of a network of reactions for the thermal atomic layer deposition of CuAl2 on itself. The slab was cut from the crystal at rev-vdW-DF2's lattice (a = 6.044, c = 4.870 Å), and is 6.3 Å thick, with its lowest 42% of atoms held and Al and Cu outermost. In rev-vdW-DF2 its surface energy is 20% above that of the lowest face that was tried, (001), at chemical potentials midway between those of the film's equilibria with its two neighbouring solids. In rev-vdW-DF2's tests of this slab with Cl, CO and an adatom, a finer k-mesh than the energies' moved an energy of adsorption by up to 0.03 eV (2.5%), a wider cell (where the site was the same) by 0.01 eV (1.1%), and more held layers by 0.11 eV (10.4%), where the percentages are of those energies' mean size. By rev-vdW-DF2's static energies this ending would take up more Al even at the film's Al-poor limit, so a lone fragment here binds to a face that would probably be partly covered. The film is taken to be this form of the crystal, though it may grow in another, or be amorphous.", "method": "Plane-wave PAW DFT in our DFT code. rev-vdW-DF2 made the structures and vibrations, from starts that learned potentials proposed, and r²SCAN+rVV10, optB88-vdW and RPBE are single points on those structures. optB88-vdW is close kin to rev-vdW-DF2, so their agreement shows little, and RPBE has no dispersion, so it binds large fragments too weakly. A star marks what is adsorbed. Each fragment is alone in its cell on a clean face, where a film that grows is crowded and rough. Energies are electronic, with no zero-point energy unless they say so. The slab is Al64Cu32, with its lowest 40 atoms held, in a cell of 1.88 nm² by 25 Å, with a dipole correction. Its k-mesh is 2×2 shifted for structures and 2×2 shifted for energies, which are extrapolated from a Gaussian smearing of 0.2 eV. Each energy had a search for lower electronic states. rev-vdW-DF2's also tested for a magnet, and the other methods have spin only where it found one. Wavenumbers are with the slab held still, so by the reduced mass the stretch of a bond to one of its atoms is too low, by up to about half where that atom is much the lighter. Reactants and products are each at their lowest found, and apart, from runs that aren't among those timed here. Free molecules and solids were relaxed in rev-vdW-DF2 too, in cells and meshes of their own, and each method has one cutoff for them and the slab. Atoms count as bonded within 1.22 times the sum of their covalent radii plus 0.1 Å, and hollows of different stacking aren't told apart.", "search": "The learned potential PET-MAD began 18 scans and 40 guesses with the bonds half made, and refined the lowest, which it also tried at 24 other places. Another learned potential climbed from 32 copies of the lowest tops. DFT tried 3 of the lowest paths, and a lower one may exist. Moves between sites and conformers are taken to be faster than the step. One calculator jumped between all these structures, which is the likely cause of any warning on its trajectory's energy.", "known_errors": ["Against 15 barriers of small molecules on Ru, Rh, Ir and NiAl, derived from measurements (three are those of functionals that match molecular beams, one of them RPBE), the mean absolute error was 0.41 eV (46% of the mean size) in rev-vdW-DF2, 0.50 (55%) in r²SCAN+rVV10, 0.35 (39%) in optB88-vdW and 0.16 (18%) in RPBE. On average rev-vdW-DF2 put the 7 from the gas 0.56 eV (77%) too low, the 5 splittings on the surface 0.29 eV (31%) too low and the 3 recombinations 0.28 eV (22%) too high. In rev-vdW-DF2, 29 differences between them of over 0.2 eV (0.87 on average) were 58% off, and 86% had the right sign. So rev-vdW-DF2 missed our pass mark (0.2 eV and 25%, with differences under 50% off and 85% right in sign). RPBE met it. Trends between faces are barely tested. No measured case had a halogen, a precursor or a large ligand, or was on Mo or a silicide.", "In all 26 whole reactions that were checked against tabulated enthalpies (of metal halides, carbonyls and RuO₄), all four methods put the way from the gaseous precursor to the film too far uphill, by a mean 1.6 to 1.9 eV a molecule (47% to 57% of the mean size). Their spread doesn't show this error, and how it's shared among the steps is unknown.", "A random 162 steps were searched again on PET-MAD alone, about three times as hard and from another seed. In rev-vdW-DF2 its top was over 0.1 eV lower (about 14% of a typical barrier) in 24, and that much higher in 11. Only 10 of the lower ones were converged saddles that lead to the products, and those were at most 0.5 eV lower.", "As a test of the program alone, VASP made r²SCAN+rVV10 single points on the same structures for 1099 steps of smaller fragments without spin. Its barriers differed from our DFT code's by a mean 0.004 eV (0.6% of their mean size), and by at most 0.03."], "outcome": "The top is a saddle that was converged on DFT's forces, with a negative curvature along its mode. DFT relaxations from its two sides gave the structures before and after it. Those could stop at 0.05 eV/Å, so either may be a shelf and no true minimum.", "top_above_the_reactants_eV": {"rev-vdW-DF2": 0.4, "r²SCAN+rVV10": 0.34, "optB88-vdW": 0.45, "RPBE": 0.56, "range": "0.22 eV, 50% of their mean size (0.11 eV without RPBE)"}, "top_above_the_free_molecule_eV": {"rev-vdW-DF2": -1.04, "r²SCAN+rVV10": -1.27, "optB88-vdW": -1.13, "RPBE": 0.82, "range": "2.09 eV, 196% of their mean size (0.23 eV without RPBE)", "signs": "differ, but only by RPBE's"}, "reaction_energy_eV": {"rev-vdW-DF2": -0.12, "r²SCAN+rVV10": -0.3, "optB88-vdW": -0.05, "RPBE": -0.28, "range": "0.25 eV, 133% of their mean size (0.25 eV without RPBE)", "signs": "agree"}, "rates": {"about": "By transition-state theory, at kT/h over the highest in free energy of the top and the two sides, with no tunnelling, diffusion or count of equivalent paths. Where two fragments meet, a constant is per site, and is to be multiplied by both coverages. The adsorbate's atoms vibrate harmonically on a rigid slab, with imaginary modes and those under 50 cm⁻¹ raised to that, which understates the entropy of what is loosely bound.", "°C": [200, 300, 400], "forward": {"rev-vdW-DF2_zero_point_change_to_the_top_eV": -0.01, "rev-vdW-DF2_prefactor_over_the_top_at_300_°C_per_s": "1.5e+12", "log10_rate_constant_per_s": {"rev-vdW-DF2": [8.0, 8.8, 9.3], "r²SCAN+rVV10": [8.6, 9.3, 9.7], "optB88-vdW": [7.5, 8.3, 8.9], "RPBE": [6.3, 7.3, 8.0], "range": [2.3, 2.0, 1.7], "range_without_RPBE": [1.1, 1.0, 0.8]}}, "backward": {"rev-vdW-DF2_zero_point_change_to_the_top_eV": 0.0, "rev-vdW-DF2_prefactor_over_the_top_at_300_°C_per_s": "2.5e+11", "log10_rate_constant_per_s": {"rev-vdW-DF2": [5.9, 6.8, 7.5], "r²SCAN+rVV10": [4.5, 5.7, 6.6], "optB88-vdW": [6.1, 7.0, 7.7], "RPBE": [2.4, 4.0, 5.1], "range": [3.7, 3.0, 2.6], "range_without_RPBE": [1.6, 1.3, 1.1]}}, "from_the_gas": {"about": "Of an ideal gas that is trapped at every collision, and then either leaves or takes this step, on 15 sites a nm².", "collisions_per_site_and_s_at_10_Pa": [5600.0, 5100.0, 4700.0], "log10_chance_per_collision": {"rev-vdW-DF2": [0.0, 0.0, -0.1], "r²SCAN+rVV10": [0.0, 0.0, 0.0], "optB88-vdW": [0.0, 0.0, 0.0], "RPBE": [-15.9, -14.2, -13.0], "range": [15.9, 14.2, 13.0], "range_without_RPBE": [0.0, 0.0, 0.1]}}}, "in_rev-vdW-DF2": {"apart": {"Al(CH3CH(CH2)CH3)2(Cp)*": "Al to 1 Al and 1 Cu; C to 1 Al (×2)", "Al(CH3CH(CH2)CH3)(Cp)*": "Al to 2 Al and 1 Cu; C to 1 Al", "CH3CH(CH2)CH3*": "C to 1 Al"}, "along_the_path": {"before": {"eV_against_the_top_on_the_structures_mesh": -0.31, "parting_Al1–C15_Å": 2.01, "bonded": "Al to 1 Al and 1 Cu; C to 1 Al (×2)"}, "top": {"eV_against_the_top_on_the_structures_mesh": 0.0, "parting_Al1–C15_Å": 2.25, "bonded": "Al to 1 Al and 1 Cu; C to 1 Al (×2)"}, "after": {"eV_against_the_top_on_the_structures_mesh": -0.1, "parting_Al1–C15_Å": 3.29, "bonded": "Al to 1 Cu; C to 1 Al (×2)"}}, "at_the_top": {"bonds_to_the_slab_Å": {"Al1–Cu(s)": [2.4], "Al1–Al(s)": [2.71], "C15–Al(s)": [2.24], "C34–Al(s)": [2.31]}, "own_bonds_Å": {"Al1–C2": 2.0, "C2–C5": 1.54, "C5–C7": 1.53, "C5–C11": 1.53, "Al1–C15": 2.25, "C15–C18": 1.55, "C18–C20": 1.53, "C18–C24": 1.53, "Al1–C30": 2.25, "C28–C30": 1.44, "C30–C32": 1.43, "C32–C34": 1.41, "C28–C36": 1.39, "C34–C36": 1.45}, "bader_charge_e": -0.36, "bader_charges_e": {"Al1": 2.0, "C2": -0.66, "C5": 0.08, "C7": 0.02, "C11": 0.02, "C15": -0.82, "C18": 0.07, "C20": 0.02, "C24": 0.02, "C28": -0.05, "C30": -0.38, "C32": -0.07, "C34": -0.35, "C36": -0.15}, "work_function_eV": {"clean": 4.58, "with_it": 4.09}, "d_band_centre_of_the_bonded_atoms_when_clean_eV": -3.3, "largest_move_of_a_slab_atom_Å": 0.19, "wavenumbers_cm-1": "42i 36 40 47 52 70 78 83 98 106 113 126 137 142 167 177 199 208 217 244 258 275 280 298 346 369 382 409 428 498 534 566 586 603 625 716 736 769 794 815 821 823 857 875 894 901 926 930 942 943 976 984 1001 1009 1042 1044 1053 1058 1106 1143 1145 1158 1164 1182 1191 1232 1284 1292 1301 1305 1336 1340 1345 1352 1355 1365 1371 1387 1401 1424 1426 1431 1433 1443 1444 1448 1448 1454 2806 2823 2852 2858 2897 2906 2917 2920 2929 2929 2966 2984 2984 2988 2991 2994 3001 3027 3049 3061 3084 3138 3146", "structure_Å": "Al1 0.00 0.00 1.95; C2 -1.73 -0.12 2.96; H3 -1.50 -0.62 3.92; H4 -2.30 -0.87 2.38; C5 -2.66 1.08 3.26; H6 -2.71 1.74 2.37; C7 -2.18 1.91 4.45; H8 -2.14 1.29 5.36; H9 -2.87 2.75 4.64; H10 -1.18 2.34 4.29; C11 -4.09 0.59 3.56; H12 -4.49 -0.01 2.72; H13 -4.77 1.43 3.73; H14 -4.09 -0.05 4.45; C15 0.75 2.07 2.42; H16 -0.07 2.81 2.47; H17 0.61 1.51 3.37; C18 2.12 2.77 2.56; H19 2.44 3.16 1.58; C20 3.21 1.81 3.03; H21 2.94 1.36 4.01; H22 3.37 1.01 2.30; H23 4.17 2.34 3.15; C24 2.00 3.99 3.49; H25 2.96 4.51 3.57; H26 1.69 3.67 4.50; H27 1.25 4.70 3.11; C28 2.53 -1.70 2.75; H29 3.41 -1.07 2.85; C30 1.21 -1.41 3.23; H31 1.01 -0.70 4.05; C32 0.39 -2.54 2.95; H33 -0.66 -2.67 3.23; C34 1.16 -3.47 2.22; H35 0.87 -4.51 2.05; C36 2.51 -2.94 2.14; H37 3.37 -3.46 1.70; Cu(s) 0.49 -0.47 -0.35; Al(s) 0.50 2.00 0.19; Al(s) 1.05 -2.79 0.02"}}, "notes": ["Whatever has over nine atoms other than H is in a wider cell than the rest. Each energy is taken against its own cell's clean slab.", "In RPBE the reactant lies above the free molecule at this structure, so that method's rates here mean little.", "No barrier was sought between the gas and its adsorbed state."], "run_times": ["a search for a fragment's poses with the learned potential PET-MAD (133 atoms): 1,150 s on 16 vCPUs (AMD EPYC).", "a search for a step's saddles with the learned potential PET-MAD (133 atoms): 1,560 s on 16 vCPUs (AMD EPYC).", "rev-vdW-DF2 search for a saddle and its ends in our DFT code, with the learned potential PET-MAD choosing the steps, 2 runs (133 atoms): 692 to 1,496 s each on 16 vCPUs (AMD EPYC).", "rev-vdW-DF2 relaxation of a slab in our DFT code (96 atoms): 142 s on 16 vCPUs (Intel Xeon).", "rev-vdW-DF2 single point on a slab in our DFT code, with a search for lower electronic states, 3 runs (96 to 133 atoms): 40 to 200 s each on 16 vCPUs (AMD EPYC, Intel Xeon).", "r²SCAN+rVV10 single point on a slab in our DFT code, with a search for lower electronic states, 2 runs (96 to 133 atoms): 136 to 297 s each on 16 vCPUs (Intel Xeon).", "optB88-vdW single point on a slab in our DFT code, with a search for lower electronic states, 2 runs (96 to 133 atoms): 31 to 52 s each on 16 vCPUs (AMD EPYC).", "RPBE single point on a slab in our DFT code, with a search for lower electronic states, 2 runs (96 to 133 atoms): 27 to 32 s each on 16 vCPUs (AMD EPYC).", "searches for saddles and their ends with a learned potential, and not DFT (133 atoms): 36 s on one shared H100.", "rev-vdW-DF2 force constants of an adsorbate by finite differences in our DFT code, 7 runs (133 atoms): 884 to 2,402 s each on 16 vCPUs (AMD EPYC, Intel Xeon)."]}